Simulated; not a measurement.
{"formula": "C8H12N8O5", "space_group": "P-1", "property": "refractive index and optical absorption", "method": {"name": "r²SCAN+rVV10 by independent particles, moved to HSE06's gap, without excitons, local fields, phonons or spin–orbit coupling", "program": "dft", "known_error": "In our tests on three crystals of molecules or rare-gas atoms the refractive index was 6 to 9% too high, partly because their relaxed cells are denser than the measured ones."}, "notes": ["Local fields, which are strong in a molecule or a molecular ion, would lower the index most along its bonds, and can halve the birefringence, though they hardly changed a carbonate's.", "The onsets rest on HSE06's gap, which is too narrow in such crystals, and leave out excitons, which lower a real edge and so take back much of that error, or reverse it. In our two tests, that gap lay 0.3 and 0.4 eV above the measured edge of absorption.", "Coordinates of k are in the reciprocal axes of the conventional cell.", "The remaining notes are on the crystal's structure and ground state.", "In a crystal of molecules, the gap in r²SCAN+rVV10 was typically 35 to 45% narrower than by G₀W₀ in our tests."], "structure": {"cell": {"a": 7.992, "b": 8.152, "c": 9.688, "alpha": 112.22, "beta": 99.64, "gamma": 97.64}, "sites": [["C", "2i", 0.0694, 0.195, 0.234], ["C", "2i", 0.1464, 0.8411, 0.4247], ["C", "2i", 0.2067, 0.7038, 0.0264], ["C", "2i", 0.2265, 0.8503, 0.2966], ["C", "2i", 0.2361, 0.4585, 0.4431], ["C", "2i", 0.2907, 0.3782, 0.2075], ["C", "2i", 0.3609, 0.9844, 0.3179], ["C", "2i", 0.4215, 0.9859, 0.1874], ["H", "2i", 0.0443, 0.2781, 0.4636], ["H", "2i", 0.0505, 0.6155, 0.1446], ["H", "2i", 0.0966, 0.0392, 0.9274], ["H", "2i", 0.1322, 0.9598, 0.7398], ["H", "2i", 0.1879, 0.5317, 0.6558], ["H", "2i", 0.2189, 0.3249, 0.7688], ["H", "2i", 0.3072, 0.1687, 0.6975], ["H", "2i", 0.3526, 0.6825, 0.642], ["H", "2i", 0.3572, 0.3359, 0.0036], ["H", "2i", 0.3811, 0.8457, 0.9546], ["H", "2i", 0.4202, 0.0912, 0.4302], ["H", "2i", 0.4854, 0.5257, 0.1653], ["O", "2i", 0.0088, 0.7218, 0.3827], ["O", "2i", 0.1416, 0.579, 0.8994], ["O", "2i", 0.2203, 0.9483, 0.5591], ["O", "2i", 0.3241, 0.2817, 0.7883], ["O", "2i", 0.4616, 0.8954, 0.8093], ["N", "2i", 0.0627, 0.9462, 0.8154], ["N", "2i", 0.1069, 0.3066, 0.3855], ["N", "2i", 0.1512, 0.7155, 0.1552], ["N", "2i", 0.162, 0.2258, 0.1413], ["N", "2i", 0.2608, 0.5647, 0.5905], ["N", "2i", 0.3303, 0.4987, 0.3557], ["N", "2i", 0.34, 0.8423, 0.049], ["N", "2i", 0.3862, 0.4138, 0.1184]], "relaxed_in": "r²SCAN+rVV10", "starting_structure": "a measured one from the Crystallography Open Database"}, "values": {"refractive_index_at_long_wavelengths": 1.76, "electronic_permittivity": 3.09, "refractive_index_at_589_nm": 1.8, "refractive_index_at_589_nm_by_polarisation": {"at 40° from b": 1.48, "at 26° from c": 1.88, "at 48° from a": 1.99}, "birefringence_at_long_wavelengths": 0.461, "birefringence_at_589_nm": 0.512, "abbe_number": 24, "onset_of_direct_absorption_at_1_per_μm_eV": 4.27, "onset_above_band_gap_eV": 0.02, "onset_of_direct_absorption_at_10_per_μm_eV": 4.31, "direct_absorption_at_589_nm_per_μm": 0, "efficiency_of_an_ideal_solar_cell_0.5_μm_thick_by_direct_absorption_percent": 0.0}, "ground_state": {"method": "r²SCAN+rVV10", "program": "dft", "energy_above_hull_meV_per_atom": 53, "magnetic_order": "none"}, "notes_on_the_results": {"notes": ["Every transition is moved up by 0.90 eV, which makes the least direct gap 4.27 eV, as in HSE06. The band gap in HSE06 is 4.25 eV, and without phonons nothing is absorbed between the two.", "The transition across r²SCAN+rVV10's least direct gap, at the zone-boundary point k = (0.5, 0, −0.5), is weak: its Kane energy 2|p|²/m is 0.69 eV, as a mean over polarisations. The first transition at that point whose mean Kane energy is 1 eV or more lies 1.81 eV higher. But absorption is strong just above that gap, so the transition across the least direct gap doesn't describe the edge.", "Some polarisation reaches 1 per μm at 4.27 eV, and at 4.40 eV all of them do, a spread of 0.13 eV. The first polarisation lies at 36° from b and the last at 28° from c, 86° apart.", "Up to 11 eV, the mean ε₂, smoothed by 0.1 eV, has peaks of 2.7 at 4.5 eV, 5.0 at 6.3 eV, 3.5 at 7.2 eV and 1.2 at 8.8 eV."]}, "run_times": {"this_property": ["HSE06 single point with band energies (66 atoms, 12 k-points, bands at 7 k-points): 63 s on 16 vCPUs (Intel Xeon).", "r²SCAN+rVV10 single point with independent-particle optics (66 atoms, 36 k-points, 260 bands, k·p interpolation between the k-points): 1.7 min on 16 vCPUs (Intel Xeon).", "r²SCAN+rVV10 single point with independent-particle optics (66 atoms, 36 k-points, 1 k-point for the optics, 89 empty bands): 57 s on 16 vCPUs (Intel Xeon).", "Together these used 59 vCPU-minutes."]}}